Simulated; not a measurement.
{"formula": "Zr2NiGa8", "space_group": "P4/mmm", "property": "plasma frequency and Fermi velocity", "method": {"name": "r²SCAN", "program": "The DFT code and BoltzTraP2 26.3.1", "known_error": "In our tests on 28 metals, its plasma frequencies missed the measured ones by 13% in the median and were mostly too high, most of all in the magnets Fe and FeSn, at 1.7 and 2.6 times the measured."}, "notes": ["BoltzTraP2 interpolated the bands from 1768 irreducible k-points. The sums over the Fermi surface are at 300 K, without spin–orbit coupling. The plasma frequency is Drude's, unscreened. All electrons are taken to have one mean free path λ, which isn't calculated. Correlations that make electrons heavier are left out."], "structure": {"cell": {"a": 4.113, "c": 10.683}, "sites": [["Zr", "2g", 0, 0, 0.315], ["Ni", "1a", 0, 0, 0], ["Ga", "2e", 0, 0.5, 0.5], ["Ga", "2h", 0.5, 0.5, 0.3045], ["Ga", "4i", 0, 0.5, 0.1218]], "relaxed_in": "r²SCAN", "starting_structure": "a calculated one from the Alexandria database"}, "values": {"plasma_frequency_eV": 4.58, "rms_fermi_velocity_1e5_m_per_s": 6.52, "resistivity_times_mean_free_path_1e-16_ohm_m2": 16.2, "lowest_plasma_frequency_eV": 3.36, "highest_plasma_frequency_eV": 5.08, "resistivity_times_mean_free_path_along_best_axis_1e-16_ohm_m2": 13.4, "resistivity_times_mean_free_path_along_worst_axis_1e-16_ohm_m2": 27.9}, "ground_state": {"method": "r²SCAN", "program": "dft", "energy_above_hull_meV_per_atom": 34, "magnetic_order": "none"}, "notes_on_the_results": {"notes": ["The plasma frequency is 5.08 eV in the ab plane and 3.36 along c, with a root mean square of 4.58. On their own k-mesh, these sums have 0.31 states per eV and atom at the Fermi level.", "The resistivity times λ is 13.4 × 10⁻¹⁶ Ω m² in the ab plane and 27.9 along c, with a harmonic mean of 16.2."]}, "run_times": {"this_property": ["r²SCAN single point with band energies (11 atoms, 256 k-points, bands at 50 k-points): 17 s on 4 vCPUs (AMD EPYC).", "r²SCAN single point with band energies, 8 runs (11 atoms, 256 k-points): from 10 s (bands at 126 k-points) to 24 s (bands at 1,768 k-points) on 16 vCPUs (AMD EPYC), summing to 2.5 min.", "BoltzTraP2, band interpolation and Boltzmann transport, 5 runs (11 atoms, 7 bands): from 5 s (50 irreducible k-points) to 25 s (1,768 irreducible k-points) on 4 vCPUs (AMD EPYC), summing to 53 s.", "Together these used 44 vCPU-minutes."]}}